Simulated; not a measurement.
{"formula": "Hg2SIBr", "space_group": "C2/m", "property": "orbital make-up of the electronic states", "method": {"name": "r²SCAN+rVV10, with Löwdin's projections of the states", "program": "our DFT code", "known_error": "In our tests on 61 crystals, our DFT code and VASP agreed within 0.05 eV on a centre and 1 point on a share nine times in ten, but another choice of orbitals often changes a share by 10 to 60% of itself, and typically moves a centre by 0.1 eV, or by 0.3 for an early metal's d and 0.7 for a metal's p."}, "notes": ["Our DFT code projects the states on free atoms' orbitals, made orthogonal by Löwdin's method, and our own script averages over energy, so counts and shares are approximate.", "A shell's centre is the mean energy of the middle 80% of its filled states, over all its element's atoms, and its marks are the means around their 10% and 90% points. Its count includes its share of the bonds, so a formally empty shell has one too.", "Energies are from the valence-band top, and states are counted down to −17 eV. A shell may have gaps between its marks, so its centre is a mean and needn't be a level. Weight in a distant band can pull a mark far out, and the centre too.", "The shares of the highest filled and the lowest empty state are means over any states that are degenerate with them. Those within 0.3 eV can differ, since a flatter band nearby can outweigh that state.", "These states are calculated without spin–orbit coupling, which would split Br 4p, Hg 5d and I 5p.", "The remaining notes are on the crystal's structure and ground state.", "The gap in r²SCAN+rVV10 is typically 20 to 30% too narrow, by our tests."], "caution": "Some of these results are doubtful; see the notes after them.", "values": {"filled_shells": {"Hg 5d": {"electrons_per_atom": 9.9, "centre_eV": -6.33, "lower_mark_eV": -7.1, "upper_mark_eV": -5.3}, "S 3p": {"electrons_per_atom": 4.8, "centre_eV": -2.43, "lower_mark_eV": null, "upper_mark_eV": -0.6}, "I 5p": {"electrons_per_atom": 5.5, "centre_eV": -1.48, "lower_mark_eV": -4.1, "upper_mark_eV": -0.4}, "Br 4p": {"electrons_per_atom": 5.5, "centre_eV": -2.27, "lower_mark_eV": -4.8, "upper_mark_eV": -1.1}}, "shares_within_0.3_eV_of_the_valence_band_top_percent": {"I 5p": 68, "S 3p": 23, "Hg 5d": 6, "Br 4p": 3, "the rest": 1}, "shares_within_0.3_eV_of_the_conduction_band_bottom_percent": {"S 3p": 22, "Br 4p": 7, "I 5p": 7, "Hg 5d": 4, "the rest": 60}, "shares_of_the_highest_filled_state_percent": {"I 5p": 58, "S 3p": 33, "Hg 5d": 8, "Br 4p": 1, "the rest": 1}, "shares_of_the_lowest_empty_state_percent": {"S 3p": 22, "Br 4p": 7, "Hg 5d": 5, "I 5p": 5, "the rest": 62}}, "structure": {"cell": {"a": 13.603, "b": 4.251, "c": 11.567, "beta": 111.76}, "sites": [["Hg", "4i", 0.0611, 0, 0.3642], ["Hg", "4i", 0.3448, 0, 0.1534], ["S", "4i", 0.4684, 0, 0.7589], ["I", "4i", 0.1783, 0, 0.6177], ["Br", "4i", 0.1486, 0, 0.054]], "relaxed_in": "r²SCAN+rVV10", "starting_structure": "a calculated one from the Alexandria database"}, "ground_state": {"method": "r²SCAN+rVV10", "program": "our DFT code", "energy_above_hull_meV_per_atom": 55, "magnetic_order": "none"}, "notes_on_the_results": {"notes": ["Part of S 3p lies far down, among the s bands, which pull its lower mark down to −6.5 eV, so that isn't given as a value.", "The rest of the states lies in shells that aren't named, such as most elements' outer s, or in no orbital, as between the atoms. At the conduction-band bottom it is so large that the named shells are a poor description. Most metals' empty p shells aren't projected on, so their neighbours' counts and shares take in part of that weight."]}, "run_times": {"this_property": ["Our DFT code, r²SCAN+rVV10 single point with density of states (10 atoms, 7×7×7 k-mesh, 14×14×14 k-mesh for the density of states): 2.5 min on 16 vCPUs (Intel Xeon)."]}}